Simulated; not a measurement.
{"formula": "Y2O2Te", "space_group": "Fddd", "property": "relaxed structure and formation energy", "method": {"name": "r²SCAN", "program": "dft", "known_error": "On oxides and halides in our tests, it missed measured formation enthalpies by 0.07 eV per atom and volumes by 1% on average. Its competing phases and elements may have used any of our builds. Put on one zero, their energies agreed within 0.13 meV per atom in nine of ten, but about one magnetic run in fifty ended in another state."}, "notes": ["A learned potential took the relaxation's first steps, and DFT finished it. No distortion of lower symmetry was looked for, except any that an order of spins or orbitals brings, so the crystal may be unstable against one.", "The values with spin–orbit coupling rest on a further run, with no atom moved. All the others leave it out.", "The hull is built from a list of measured and predicted phases of these elements, in the same method. Most of those were relaxed by a learned potential and then loosely by DFT, which in a few left the potential's cell as it was.", "In our tests the cohesive energies of 22 transition metals missed by 0.4 eV per atom on average, and a compound carries its elements' errors in proportion.", "The formation energy is relative to hcp Y (ferromagnetic in r²SCAN, unlike the real metal; the moments lower that metal by about 40 meV per Y atom), O₂ molecules and trigonal Te.", "The gap in r²SCAN is typically 20 to 30% too narrow, by our tests.", "With spin–orbit coupling a gap in r²SCAN is usually too narrow, so it needn't be nearer the real one than the gap without."], "structure": {"origin_choice": 2, "cell": {"a": 7.129, "b": 10.046, "c": 10.552}, "sites": [["Y", "16f", 0.125, 0.4454, 0.125], ["O", "16g", 0.125, 0.125, 0.4929], ["Te", "8a", 0.125, 0.125, 0.125]], "relaxed_in": "r²SCAN", "before_relaxation": {"source": "a calculated one from the Alexandria database", "space_group": "Fddd", "origin_choice": 2, "cell": {"a": 7.199, "b": 10.097, "c": 10.608}, "sites": [["Y", "16f", 0.125, 0.4449, 0.125], ["O", "16g", 0.125, 0.125, 0.4924], ["Te", "8a", 0.125, 0.125, 0.125]]}}, "values": {"formation_energy_eV_per_atom": -3.184, "energy_above_hull_meV_per_atom": 71, "cohesive_energy_eV_per_atom": 6.42, "band_gap_eV": 2.02, "gap_is_direct": true, "least_direct_gap_eV": 2.02, "density_g_per_cm3": 5.93, "volume_Å3_per_atom": 18.89, "magnetic_order": "none", "formation_energy_with_spin_orbit_eV_per_atom": -3.181, "band_gap_with_spin_orbit_eV": 1.91, "least_direct_gap_with_spin_orbit_eV": 1.91, "dimensions_of_bonding": 3, "is_polar": false, "nearest_neighbours_Å": {"Y–O": 2.28, "Y–Te": 3.22}, "neighbours": {"Y": "4 O (2 at 2.28 and 2 at 2.29 Å) and 3 Te (1 at 3.22 and 2 at 3.26 Å) [2 more Te at 4.00 Å]", "O": "4 Y (2 at 2.28 and 2 at 2.29 Å)", "Te": "6 Y (2 at 3.22 and 4 at 3.26 Å)"}, "shortest_distances_of_other_pairs_Å": {"Y–Y": 3.37}, "lowest_mixture_of_other_formulas": [{"formula": "Y2O3", "space_group": "Ia-3", "share_of_atoms": 0.667, "formation_energy_eV_per_atom": -3.871, "structure_is_from": "the Materials Project"}, {"formula": "Y2Te3", "space_group": "Fddd", "share_of_atoms": 0.333, "formation_energy_eV_per_atom": -1.698, "structure_is_from": "the Materials Project"}], "energy_above_that_mixture_meV_per_atom": -37}, "notes_on_the_results": {"notes": ["Through its 4 O and 3 Te, Y shares edges with 11 Y, and corners with 5 Y.", "The crystal lies 71 meV per atom above another structure of this formula, one from the Materials Project in space group I4/mmm. That structure has a formation energy of −3.255 eV per atom and 19.2 Å³ per atom, and is listed with 5 atoms in its primitive cell. On its own mesh of k-points, that structure's gap is 1.4 eV in r²SCAN.", "No moments survive from a start with parallel spins.", "The band gap is direct, at Γ."]}, "run_times": {"relaxation_and_ground_state": ["The learned potential PET-MAD, first guess at the structure, which DFT may not use (10 atoms): 14 s on 4 vCPUs (AMD EPYC).", "r²SCAN single point, 3 runs (10 atoms): from 7 s (32 k-points) to 13 s (6×6×6 k-mesh) on 4 vCPUs (AMD EPYC), summing to 31 s.", "r²SCAN relaxation (10 atoms, 4×4×4 k-mesh, 5 steps): 13 s on 4 vCPUs (AMD EPYC).", "r²SCAN single point with band energies, 2 runs (10 atoms, 4×4×4 k-mesh): 8 s (bands at 4 k-points) and 13 s (bands at 57 k-points) on 4 vCPUs (AMD EPYC).", "r²SCAN+SOC single point with band energies (10 atoms, 32 k-points, bands at 9 k-points): 14 s on 4 vCPUs (AMD EPYC).", "r²SCAN+SOC single point with band energies (10 atoms, 32 k-points, with a search for the band edges over many further k-points): 9 s on 16 vCPUs (AMD EPYC).", "Together these used 8.6 vCPU-minutes."]}}